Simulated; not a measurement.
{"material": "amorphous SiO₂/largely crystalline HfO₂ with an oxide layer of 75% Y and 25% Ta", "family": "dipole layers between amorphous silica and largely crystalline hafnia", "design": {"dopant": "Y", "codopant": "Ta", "share": 25}, "added_cations_1e14_per_cm2": {"Ta": 1.81, "Y": 5.44}, "method": "Learned potentials made this structure. NEP89 quenched the two films, and PET-MAD relaxed them, and then, with every mass set to 25 u, melted the middle of the stack at 5000 K, held it at 3200 K for 4.5 ps, cooled it to 1400 K in 9 ps and then to 100 K, and relaxed it. r²SCAN at 500 eV (PAW, Γ point, dipole correction) then relaxed it for up to 12 steps, towards 0.12 eV/Å. Atoms tagged 0 stayed where the potentials put them, and those tagged 2 moved as one body. The undoped stacks' and crystalline oxides' values were calculated beforehand in the DFT code, with the same PAW files. A threshold shift is the vacuum step of a blank, which is the same stack with a layer of HfO₂, less this stack's.", "check_against_measurements": "This method missed its check: for six elements, differences between mean shifts were 0.32 V off, where 0.25 was allowed and predicting no change gives 0.44. That supports a large change's direction, and not its size. The other quantities are unchecked. Measured with Y alone, in other stacks: −0.14 V for 0.1 nm of its oxide, and −0.22 V for 0.7 nm (Zheng et al., IEEE Transactions on Electron Devices, 2022).", "limits": "There is no silicon channel, gate metal or fixed charge, and the layer was put at the interface by hand. The potentials have no explicit long-range electrostatics. PET-MAD's energies favour large dipoles more than r²SCAN's do, so it probably exaggerates differences between layers. The slab's free faces can set its gap. The melt's height is fixed by an assumed volume for each oxide, which the added thickness mostly repeats.", "note": "This is one small glass. Its step scatters from glass to glass by 0.6 to 1.2 V, depending on the layer, so only the mean of many is a prediction. A state's shares are as the DFT code divides it among the atoms, and another division would give other shares.", "zero_of_the_shifts": "The blank only adds HfO₂ to HfO₂, which should shift nothing, yet its vacuum step lies 0.26 ± 0.05 V from that of the stack with no layer, for an unknown cause. So the zero of these shifts is unsure by about that much, and those from the blank were mostly more negative than the measured ones. This layer's mean shift is negative from the blank and positive from the stack with no layer, so the calculation doesn't show which way it moves a threshold.", "threshold_shift_of_all_cells_V": {"mean": -0.205, "standard_error": 0.072, "cells": 128, "mean_from_the_stack_with_no_layer": 0.06}, "r2SCAN": {"vacuum_step_hafnia_less_silica_eV": -1.688, "slab_gap_eV": 4.316, "highest_filled_state_shares": {"O": 0.96, "Si": 0.0, "Hf": 0.04, "Y": 0.01, "Ta": 0.0}, "lowest_empty_state_shares": {"O": 0.37, "Si": 0.03, "Hf": 0.02, "Y": 0.01, "Ta": 0.56}, "threshold_shift_V": 0.411, "largest_force_left_eV_per_angstrom": 0.116, "dopants": {"Ta": {"effective_coordination_number": 5.07, "oxygen_bond_angstrom": 1.943, "share_of_its_oxygens_on_Si": 0.55, "share_of_its_oxygens_on_Hf": 0.27}, "Y": {"effective_coordination_number": 5.04, "oxygen_bond_angstrom": 2.264, "share_of_its_oxygens_on_Si": 0.57, "share_of_its_oxygens_on_Hf": 0.47}}, "Si_O_Si_bridges": 38, "oxygens_on_one_Si": 20, "O_O_bonds": 0}, "structure_from_the_learned_potentials": {"cell_angstrom": [10.5, 10.5, 29.0], "elements": "O O O O O O Si O Si Si Si O O O O O Si Si Si O O O O O O Si Si Si O O O Si O O O O Si O O O O Si O O O O Si Si O O Si Si O O Si O O O O O Si Si Si Si O O O Si O O O Si O O Hf O O Hf Hf Hf O O O Hf O O O O Hf O O O Hf O O Hf O O O O Hf O Hf O O Hf O O O O O O Hf Hf Hf O Hf Hf O O O Hf Hf O Hf O O O Hf O Hf O O O O O O O O Hf Hf O O Hf O Y O Y O O O O Y O O O Ta O O Ta O O O Y Y Y", "tags": "0100011001001011101011011001110111101000011011110111000011000001101010102222111211211221221221212221112212222111221111111222111212112121212222111111111111111111111111", "positions_angstrom": [[2.609, 7.785, 8.127], [10.256, 8.206, 12.409], [5.663, 5.964, 8.344], [4.306, 8.141, 6.179], [8.296, 1.01, 6.016], [10.166, 1.688, 13.237], [4.996, 1.831, 16.446], [8.242, 5.737, 7.339], [5.286, 4.387, 8.278], [9.196, 1.926, 12.029], [10.488, 8.053, 6.293], [6.395, 3.799, 7.269], [2.02, 3.208, 9.742], [2.153, 3.563, 5.559], [5.318, 8.266, 14.454], [9.856, 9.357, 10.069], [2.083, 5.28, 14.001], [8.825, 5.439, 5.853], [1.301, 7.299, 8.913], [3.838, 4.085, 7.616], [3.768, 1.341, 8.907], [2.4, 8.972, 12.57], [0.274, 1.742, 5.849], [7.576, 9.109, 15.017], [5.986, 9.917, 12.794], [6.728, 1.001, 6.346], [0.624, 3.317, 6.093], [3.462, 2.583, 12.845], [7.985, 7.166, 9.507], [9.644, 1.438, 10.559], [6.477, 1.127, 7.974], [5.198, 0.613, 8.859], [8.706, 3.502, 12.022], [5.74, 0.798, 10.44], [3.013, 5.743, 15.215], [6.797, 8.0, 7.363], [0.952, 4.206, 9.107], [1.538, 8.068, 5.775], [9.853, 0.628, 8.043], [2.889, 5.972, 6.104], [6.051, 10.086, 5.922], [1.35, 7.887, 12.092], [1.428, 0.585, 9.704], [4.785, 4.361, 5.199], [3.108, 1.742, 11.47], [1.445, 5.706, 8.966], [2.576, 1.719, 9.946], [10.326, 0.334, 9.57], [9.567, 6.902, 5.555], [9.254, 6.085, 11.611], [6.731, 0.07, 11.502], [8.892, 4.695, 10.86], [9.976, 4.324, 5.523], [4.895, 9.647, 8.243], [7.15, 6.618, 8.156], [6.222, 2.207, 5.362], [1.593, 6.458, 12.924], [1.356, 7.707, 10.467], [7.487, 4.775, 5.09], [0.604, 3.731, 7.647], [3.409, 4.463, 6.082], [5.507, 8.925, 6.925], [6.265, 3.812, 5.648], [6.72, 8.673, 13.697], [5.014, 2.894, 12.85], [0.049, 7.833, 7.945], [3.426, 2.444, 19.837], [2.859, 7.511, 6.543], [10.135, 4.192, 10.006], [9.984, 9.557, 5.944], [7.652, 1.262, 12.112], [9.77, 0.587, 6.436], [8.723, 3.69, 21.896], [1.73, 8.941, 21.903], [6.973, 10.354, 22.381], [3.473, 1.295, 23.91], [3.572, 7.69, 19.315], [7.151, 0.859, 18.747], [1.831, 3.792, 19.72], [5.225, 2.442, 23.484], [1.577, 10.054, 18.098], [9.982, 2.766, 16.391], [3.479, 8.986, 23.861], [8.842, 8.654, 19.748], [5.268, 1.763, 18.116], [1.726, 6.219, 22.093], [6.976, 6.545, 23.906], [6.799, 2.437, 19.986], [6.975, 5.104, 22.38], [1.726, 3.691, 21.899], [3.355, 1.962, 16.637], [5.228, 3.688, 21.897], [3.474, 10.354, 22.385], [8.573, 7.184, 18.161], [8.725, 8.938, 21.9], [7.997, 3.446, 16.212], [10.476, 6.545, 23.908], [5.224, 0.967, 22.096], [6.975, 1.296, 23.906], [2.834, 8.985, 15.579], [1.662, 8.701, 19.69], [8.82, 9.945, 18.218], [8.724, 2.442, 23.481], [3.476, 3.736, 23.855], [5.799, 9.784, 18.156], [1.727, 7.69, 23.486], [1.726, 0.968, 22.095], [10.474, 1.296, 23.908], [3.477, 6.543, 23.906], [3.493, 4.871, 20.318], [0.447, 0.23, 15.922], [10.39, 4.59, 20.047], [10.475, 10.355, 22.384], [3.476, 5.104, 22.38], [6.852, 6.168, 18.459], [0.015, 9.91, 20.302], [5.115, 3.601, 19.736], [2.978, 1.084, 18.462], [6.931, 4.946, 20.226], [8.206, 4.479, 17.965], [8.346, 4.978, 15.069], [5.226, 7.691, 23.482], [1.725, 2.441, 23.484], [10.474, 8.987, 23.859], [5.143, 8.783, 19.805], [5.656, 7.271, 17.185], [7.97, 1.454, 16.991], [8.725, 0.966, 22.093], [10.038, 1.099, 17.624], [5.224, 8.939, 21.897], [6.041, 9.041, 16.284], [7.082, 10.081, 20.323], [5.226, 6.216, 22.091], [1.24, 2.103, 18.587], [6.973, 8.987, 23.856], [5.197, 4.864, 18.185], [6.975, 3.738, 23.858], [9.121, 1.841, 19.288], [10.472, 3.738, 23.855], [10.475, 5.106, 22.381], [8.726, 7.691, 23.485], [8.726, 6.218, 22.094], [0.064, 7.432, 19.822], [8.536, 3.596, 19.86], [7.646, 7.768, 12.743], [9.636, 6.321, 13.96], [2.588, 3.943, 13.141], [0.944, 2.383, 14.784], [7.451, 9.398, 10.755], [1.864, 4.92, 18.106], [5.181, 0.338, 15.725], [7.482, 4.668, 10.167], [10.446, 6.07, 18.087], [6.757, 7.576, 19.876], [5.121, 3.638, 9.667], [0.636, 4.704, 14.525], [1.164, 8.956, 16.286], [6.012, 2.948, 15.88], [3.457, 10.186, 20.091], [8.782, 8.038, 10.998], [2.923, 1.514, 13.962], [0.051, 7.721, 15.454], [1.516, 7.613, 17.693], [3.506, 6.195, 17.329], [6.336, 3.154, 11.225], [3.751, 9.946, 13.848]]}, "structure_after_r2SCAN": {"cell_angstrom": [10.5, 10.5, 29.0], "elements": "O O O O O O Si O Si Si Si O O O O O Si Si Si O O O O O O Si Si Si O O O Si O O O O Si O O O O Si O O O O Si Si O O Si Si O O Si O O O O O Si Si Si Si O O O Si O O O Si O O Hf O O Hf Hf Hf O O O Hf O O O O Hf O O O Hf O O Hf O O O O Hf O Hf O O Hf O O O O O O Hf Hf Hf O Hf Hf O O O Hf Hf O Hf O O O Hf O Hf O O O O O O O O Hf Hf O O Hf O Y O Y O O O O Y O O O Ta O O Ta O O O Y Y Y", "tags": "0100011001001011101011011001110111101000011011110111000011000001101010102222111211211221221221212221112212222111221111111222111212112121212222111111111111111111111111", "positions_angstrom": [[2.609, 7.785, 8.127], [10.107, 8.213, 12.432], [5.663, 5.964, 8.344], [4.306, 8.141, 6.179], [8.296, 1.01, 6.016], [10.104, 1.622, 13.181], [4.388, 1.772, 16.25], [8.242, 5.737, 7.339], [5.286, 4.387, 8.278], [9.134, 1.937, 11.993], [10.488, 8.053, 6.293], [6.395, 3.799, 7.269], [2.001, 3.177, 9.753], [2.153, 3.563, 5.559], [5.064, 8.273, 14.339], [9.79, 9.386, 10.081], [1.786, 5.191, 13.916], [8.825, 5.439, 5.853], [1.288, 7.247, 8.873], [3.838, 4.085, 7.616], [3.729, 1.329, 8.855], [2.273, 8.871, 12.367], [0.274, 1.742, 5.849], [7.276, 9.153, 15.0], [5.833, 9.968, 12.746], [6.728, 1.001, 6.346], [0.624, 3.317, 6.093], [3.291, 2.585, 12.787], [7.939, 7.182, 9.503], [9.574, 1.472, 10.516], [6.477, 1.127, 7.974], [5.177, 0.628, 8.836], [8.698, 3.527, 11.986], [5.683, 0.846, 10.414], [2.685, 5.655, 15.144], [6.797, 8.0, 7.363], [0.988, 4.214, 9.094], [1.538, 8.068, 5.775], [9.853, 0.628, 8.043], [2.889, 5.972, 6.104], [6.051, 10.086, 5.922], [1.159, 7.805, 12.04], [1.386, 0.557, 9.697], [4.785, 4.361, 5.199], [3.06, 1.65, 11.441], [1.574, 5.672, 8.881], [2.545, 1.679, 9.912], [10.281, 0.344, 9.571], [9.567, 6.902, 5.555], [9.091, 6.094, 11.595], [6.641, 0.122, 11.495], [8.867, 4.699, 10.795], [9.976, 4.324, 5.523], [4.895, 9.647, 8.243], [7.15, 6.618, 8.156], [6.222, 2.207, 5.362], [1.344, 6.39, 12.872], [1.096, 7.562, 10.431], [7.487, 4.775, 5.09], [0.604, 3.731, 7.647], [3.409, 4.463, 6.082], [5.507, 8.925, 6.925], [6.265, 3.812, 5.648], [6.502, 8.695, 13.648], [4.824, 2.997, 12.796], [0.049, 7.833, 7.945], [2.775, 2.388, 19.64], [2.859, 7.511, 6.543], [10.19, 4.314, 10.014], [9.984, 9.557, 5.944], [7.568, 1.313, 12.112], [9.77, 0.587, 6.436], [8.075, 3.626, 21.671], [1.082, 8.877, 21.678], [6.326, 10.29, 22.157], [2.826, 1.231, 23.685], [2.972, 7.596, 19.244], [6.5, 0.849, 18.583], [1.157, 3.721, 19.47], [4.577, 2.378, 23.259], [1.094, 9.912, 17.894], [9.366, 2.661, 16.138], [2.831, 8.922, 23.636], [8.221, 8.592, 19.52], [4.623, 1.752, 17.928], [1.079, 6.155, 21.869], [6.328, 6.481, 23.681], [6.173, 2.414, 19.806], [6.327, 5.04, 22.155], [1.078, 3.627, 21.674], [2.727, 1.874, 16.432], [4.58, 3.624, 21.672], [2.827, 10.29, 22.16], [7.942, 7.142, 17.908], [8.077, 8.875, 21.675], [7.394, 3.383, 15.975], [9.829, 6.481, 23.683], [4.576, 0.903, 21.871], [6.328, 1.232, 23.681], [2.245, 8.944, 15.26], [1.07, 8.597, 19.501], [8.082, 9.876, 17.976], [8.076, 2.378, 23.256], [2.829, 3.673, 23.63], [5.121, 9.793, 17.998], [1.08, 7.626, 23.261], [1.078, 0.905, 21.87], [9.827, 1.233, 23.683], [2.829, 6.479, 23.681], [2.829, 4.811, 20.066], [-0.102, 0.128, 15.81], [9.757, 4.528, 19.844], [9.828, 10.292, 22.159], [2.828, 5.04, 22.155], [6.256, 6.113, 18.273], [-0.623, 9.847, 20.041], [4.468, 3.537, 19.533], [2.38, 1.0, 18.299], [6.32, 4.902, 20.013], [7.583, 4.424, 17.717], [7.868, 4.879, 14.823], [4.578, 7.627, 23.257], [1.078, 2.378, 23.259], [9.827, 8.923, 23.634], [4.542, 8.719, 19.608], [5.066, 7.285, 17.066], [7.306, 1.408, 16.789], [8.078, 0.902, 21.868], [9.338, 1.039, 17.381], [4.576, 8.875, 21.672], [5.684, 9.025, 16.217], [6.442, 10.038, 20.115], [4.578, 6.152, 21.866], [0.614, 1.991, 18.342], [6.325, 8.924, 23.631], [4.616, 4.802, 17.994], [6.328, 3.674, 23.633], [8.482, 1.799, 19.064], [9.825, 3.674, 23.63], [9.827, 5.042, 22.156], [8.078, 7.627, 23.26], [8.078, 6.154, 21.869], [-0.556, 7.378, 19.502], [7.924, 3.57, 19.629], [7.466, 7.784, 12.726], [9.283, 6.192, 13.866], [2.326, 3.894, 13.041], [0.72, 2.334, 14.843], [7.39, 9.456, 10.764], [1.201, 4.821, 17.844], [4.686, 0.259, 15.608], [7.487, 4.607, 10.054], [9.873, 6.11, 17.667], [6.175, 7.527, 19.691], [5.089, 3.643, 9.669], [0.34, 4.612, 14.453], [0.672, 8.888, 16.127], [5.385, 2.903, 15.685], [2.844, 10.13, 19.913], [8.689, 8.077, 10.993], [2.751, 1.517, 13.896], [-0.502, 7.504, 15.53], [1.083, 7.532, 17.52], [2.95, 6.119, 17.253], [6.262, 3.243, 11.264], [3.485, 9.925, 13.692]]}, "run_times": ["melt and quench of 2 cells with the learned potential PET-MAD, 64 runs (166 atoms): 3,038 to 5,411 s each on 4 vCPUs (AMD EPYC).", "r²SCAN relaxation, 128 runs (166 atoms): 117 to 782 s each on 16 vCPUs (AMD EPYC, Intel Xeon).", "HSE06 single point, 4 runs (166 atoms): 373 to 841 s each on 16 vCPUs (AMD EPYC, Intel Xeon)."]}